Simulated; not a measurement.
{"formula": "Ag2CoPdF6", "space_group": "P-1", "property": "Bader charges", "method": {"name": "r²SCAN+U (U = 2.3 eV on Co), with Bader's analysis of the density", "program": "our DFT code", "known_error": "In our tests on over 100 crystals, our DFT code's and VASP's mean charges of an element differed by 0.01 e in the median, and by about 0.3 e at most, in perchlorates, where our DFT code's match a calculation with all the electrons."}, "notes": ["Sites are numbered by element in the order of the structure's list, and are given only where an element's atoms differ by 0.05 e or more.", "A Bader charge is not an oxidation state: in a salt it's usually smaller, and in an alloy it also counts how the atoms share the space.", "Our own script averages the atoms' charges, and gives any maximum of the density on a bond between two like atoms of a non-metal or metalloid to those atoms.", "The remaining notes are on the crystal's structure and ground state.", "In our tests on five chlorides and bromides, the gap in r²SCAN with a U was up to 1.5 eV too narrow. We have tested no fluoride, whose gap may be several eV too narrow.", "r²SCAN+U can choose the wrong magnetic order, or give one to a crystal that really has none."], "caution": "The crystal's structure or ground state is in some doubt; see the notes after the results.", "structure": {"cell": {"a": 4.713, "b": 5.476, "c": 5.884, "alpha": 64.19, "beta": 76.5, "gamma": 88.91}, "sites": [["Ag", "2i", 0.2644, 0.7221, 0.5363], ["Co", "1a", 0, 0, 0], ["Pd", "1e", 0.5, 0.5, 0], ["F", "2i", 0.1347, 0.6079, 0.1623], ["F", "2i", 0.2366, 0.1265, 0.6356], ["F", "2i", 0.3029, 0.1384, 0.1171]], "relaxed_in": "r²SCAN+U (U = 2.3 eV on Co)", "starting_structure": "a calculated one from the Alexandria database"}, "values": {"mean_charges_e": {"Ag": 0.77, "Co": 1.56, "Pd": 1.11, "F": -0.7}, "charges_of_unlike_sites_e": {"F1": -0.68, "F2": -0.76, "F3": -0.67}, "mean_basin_volumes_Å3": {"Ag": 18.4, "Co": 8.9, "Pd": 15.3, "F": 11.9}}, "ground_state": {"method": "r²SCAN+U", "program": "our DFT code", "energy_above_hull_meV_per_atom": 21, "magnetic_order": "antiferromagnetic", "kind_of_order_is_decided_in_this_method": false}, "notes_on_the_results": {"notes": ["The remaining notes are on the crystal's structure and ground state.", "The magnetic order is undecided, since the lowest states are too close to rank with confidence."]}, "run_times": {"this_property": ["Our DFT code, r²SCAN+U single point with Bader charges (20 atoms, 162 k-points, spin-polarised): 65 s on 16 vCPUs (AMD EPYC)."]}}